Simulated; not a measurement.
{"formula": "Li2B10H10", "space_group": "P6_422", "property": "surface energy and band edges", "of": {"face": "(1 0 -1 0)", "terminations": ["2 H, with 2 H at 0.99 Å, B2H4 at 1.10 Å, 2 B at 1.58 Å, 2 B at 1.71 Å, 2 B at 1.85 Å, 2 H at 2.28 Å, Li4B4H (out of Li4B4H2) at 2.51 Å and 2 H at 2.73 Å beneath it as cut", "H (out of Li4B4H2), with B at 1.20 Å, 4 H at 1.90 Å, 4 B at 2.29 Å and 2 Li at 3.04 Å beneath it as cut"]}, "method": {"name": "r²SCAN on a slab", "program": "dft"}, "notes": ["The cut isn't flat, but goes round some atoms.", "The cut breaks 7.7 Li–H (2.03 to 2.19 Å) bonds per nm², for the two new faces together.", "The slab's two sides differ, so its energy and stress are their means, and any pair of numbers is in the order of the terminations.", "The slab is bare and stoichiometric. A learned potential (PET-OMat) chose its cut and starting positions, from which r²SCAN relaxed it, with its middle held.", "The remaining notes are on the crystal's structure and ground state.", "The gap in r²SCAN is typically 20 to 30% too narrow, by our tests."], "caution": "Some of these results are doubtful; see the notes after them.", "values": {"mean_surface_energy_J_per_m2": null, "ionisation_energy_eV": null, "electron_affinity_eV": null}, "structure": {"cell": {"a": 7.033, "c": 14.694}, "sites": [["Li", "6f", 0.5, 0, 0.2446], ["B", "6i", 0.3486, 0.6972, 0], ["B", "12k", 0.1215, 0.4902, 0.2517], ["B", "12k", 0.1245, 0.3925, 0.3668], ["H", "6i", 0.2504, 0.5008, 0], ["H", "12k", 0.0886, 0.2711, 0.6033], ["H", "12k", 0.1931, 0.4626, 0.1823]], "relaxed_in": "r²SCAN", "starting_structure": "a measured one, of the deuterated compound, from the Crystallography Open Database", "slab": {"atoms": 198, "thickness_A": 18.3, "surface_cell": {"a": 7.03, "b": 14.69, "gamma": 90.0}}}, "ground_state": {"method": "r²SCAN", "program": "dft", "energy_above_hull_meV_per_atom": 63, "magnetic_order": "none"}, "notes_on_the_results": {"notes": ["More than 3.5 Å below the face, neighbouring atoms move 0.5 Å against each other as the slab relaxes, so it may no longer be a piece of this crystal. So its figures are unreliable, and none is given as a value."], "on_the_method": {"known_error": "None applies, since it gives no value."}}, "run_times": {"this_property": ["The learned potential PET-OMat, first guess at the structure, which DFT may not use (66 atoms): 14 s on 4 vCPUs (AMD EPYC).", "The learned potential PET-OMat, screening and relaxations of candidate slabs, 5 runs: from 32 s (at most 128 atoms) to 13 min (at most 200 atoms, 6 faces) on 16 vCPUs (AMD EPYC), summing to 25 min.", "r²SCAN relaxation in a fixed cell, 6 runs (cell with vacuum): from 19 s (66 atoms, 9 k-points, 5 steps) to 81 s (198 atoms, 6 k-points, 6 steps) on 16 vCPUs (Intel Xeon), summing to 4.3 min.", "r²SCAN single point, 9 runs: from 11 s (66 atoms, 9 k-points, cell with vacuum) to 68 s (198 atoms, 9 k-points, cell with vacuum) on 16 vCPUs (Intel Xeon), summing to 5.2 min.", "r²SCAN single point, 3 runs (66 atoms): from 21 s (4 k-points, cell with vacuum) to 49 s (24 k-points) on 4 vCPUs (Intel Xeon), summing to 93 s.", "r²SCAN single point with band energies, 3 runs (cell with vacuum): from 63 s (132 atoms, 9 k-points, bands at 13 k-points) to 2.4 min (198 atoms, 9 k-points, bands at 15 k-points) on 16 vCPUs (Intel Xeon), summing to 5.8 min.", "r²SCAN single point with band energies (66 atoms, 18 k-points, bands at 1 k-point): 25 s on 4 vCPUs (Intel Xeon).", "HSE06 single point with band energies (66 atoms, 18 k-points, bands at 2 k-points): 72 s on 16 vCPUs (Intel Xeon).", "HSE06 single point, 2 runs (cell with vacuum): 63 s (66 atoms, 4 k-points) and 78 s (132 atoms, 2 k-points) on 16 vCPUs (Intel Xeon).", "Together these used 12 vCPU-hours.", "These runs were for 3 cuts of its faces together."]}}